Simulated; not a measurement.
{"guest": "H", "face": "Al₃Ti(110)", "about": "H in place of Al, from the face inwards. That bears on whether it gathers at the face of a growing film of Al3Ti, or is buried in it. The face was cut from the crystal with a = 3.83, c = 8.61 Å, with Al outermost.", "method": "Plane-wave PAW DFT in VASP 6.6.1, with its usual datasets at 450 eV. rev-vdW-DF2 made the structures, from the proposals of the learned potential PET-MAD. RPBE, BEEF-vdW and r²SCAN+rVV10 are single points on those, with all lengths scaled to each one's own lattice. The face is an ideal one, in a small cell with no other defect, and energies are electronic unless they say otherwise. The slab is Al42Ti12, 10.8 Å thick with its lowest 18 atoms held, in a cell of 0.70 nm² by 24.3 Å. Its k-mesh is 3×3 for structures and 4×4 shifted for energies, which are extrapolated from a Gaussian smearing of 0.2 eV, and have a dipole correction. The slab's runs have no spin, and each state was tested for a magnet from one start in rev-vdW-DF2. Against rev-vdW-DF2's, lengths are +1.0% in RPBE, +0.1% in BEEF-vdW, -0.4% in r²SCAN+rVV10. The guest is counted from ½ H2, in the gas, and the atom that it replaces from solid Al, which needn't be in equilibrium with this compound.", "search": "One Al atom was replaced in each of 4 of its planes, which belong to 2 unlike sublattices. Energies are compared within each. At each site, PET-MAD relaxed 32 starts up to 1.5 Å off the site, and DFT the lowest one or two that stayed within 2.4 Å of it and left the other atoms on theirs. Any structure in which whole planes of the film had slid was set aside, even if lower, since these values are for the unfaulted film. The guest may be lower between the atoms, on top of the face, or where a neighbour has filled the site, none of which is sought here, and nor is any barrier.", "known_errors": ["Our check against measurements, mostly quoted ones, had only lone atoms in pure metals, with no halogen and only two on a lattice site. It added the interstitials' zero-point energies. For the deepest H's energy against the enthalpy of solution in the bulk, in 14 cases (H), rev-vdW-DF2 was off by a mean 0.11 eV (24% of their mean size), and by 21% in the changes between them, which met our mark. The first figure is 42% in RPBE, 52% in BEEF-vdW and 23% in r²SCAN+rVV10. For the face's state against the deepest, beside the enthalpy of segregation, in 15 cases (C, S, Si and H), rev-vdW-DF2 was off by a mean 0.29 eV (23% of their mean size), and by 56% in the changes between them, which missed our mark. The first figure is 25% in RPBE, 25% in BEEF-vdW and 30% in r²SCAN+rVV10. Those on a lattice site were off by 0.70 eV (50%) and 0.75 eV (79%), against measurements that we had marked beforehand as weak.", "In random samples, the differences between a case's states and tops moved by a mean 0.01 eV (1% of their mean size) and at most 0.10 eV, in 174 cases, with two more k-points each way in rev-vdW-DF2. Lone atoms' formation energies then moved by a mean 0.01 eV (1% of their mean size) and at most 0.14 eV, in 171 cases. The Bader charges' grid wasn't tested.", "Our DFT code, a second code with its own datasets, differed on the energies between states and tops by a mean 0.02 eV (1% of their mean size) and at most 0.14 eV, in 122 cases, and in r²SCAN+rVV10 by a mean 0.02 eV (1% of their mean size) and at most 0.15 eV, in 122 cases. It didn't repeat the formation energies.", "On lattice sites, a larger slab moved those differences in rev-vdW-DF2 by a mean 0.11 eV (13% of their mean size) and at most 0.53 eV, in 18 cases, and the formation energies by a mean 0.09 eV (5% of their mean size) and at most 0.59 eV, in 20 cases.", "Between the atoms, a larger slab moved those differences in rev-vdW-DF2 by a mean 0.08 eV (4% of their mean size) and at most 0.37 eV, in 9 cases, and the formation energies by a mean 0.05 eV (4% of their mean size) and at most 0.20 eV, in 9 cases.", "With three times the starts, on the same potential, 1 of 119 states and 1 of 15 tops were new or over 0.05 eV lower."], "sites": [{"site_under_the_outermost_atoms_Å": 0.0, "sublattice": "A", "the_guest_lies": "at the side of the vacancy, whose own cost these energies include", "formation_energy_eV": {"rev-vdW-DF2": 0.85, "RPBE": 0.96, "BEEF-vdW": 0.95, "r²SCAN+rVV10": 0.93, "range": "0.11 eV, 12% of their mean size", "signs": "agree"}, "energy_over_that_at_5.4_Å_eV": {"rev-vdW-DF2": -1.25, "RPBE": -1.26, "BEEF-vdW": -1.42, "r²SCAN+rVV10": -1.39, "range": "0.17 eV, 13% of their mean size", "signs": "agree"}, "in_rev-vdW-DF2": {"move_off_the_site_Å": 1.83, "height_over_the_clean_face's_outermost_atoms_Å": 0.38, "nearest_neighbours_Å": {"Al": [1.71], "Ti": [1.96]}, "bader_charge_e": -0.7, "largest_move_of_a_film_atom_Å": 0.17, "it_and_its_neighbours_Å": "H 0.00 0.00 0.38; Al -1.61 0.33 -0.07; Ti 0.58 -0.96 -1.23"}}, {"site_under_the_outermost_atoms_Å": 1.1, "sublattice": "B", "the_guest_lies": "at the side of the vacancy, whose own cost these energies include", "formation_energy_eV": {"rev-vdW-DF2": 1.69, "RPBE": 1.82, "BEEF-vdW": 1.88, "r²SCAN+rVV10": 1.87, "range": "0.19 eV, 10% of their mean size", "signs": "agree"}, "energy_over_that_at_4.0_Å_eV": {"rev-vdW-DF2": -0.27, "RPBE": -0.22, "BEEF-vdW": -0.31, "r²SCAN+rVV10": -0.24, "range": "0.09 eV, 35% of their mean size", "signs": "agree"}, "in_rev-vdW-DF2": {"move_off_the_site_Å": 1.53, "height_over_the_clean_face's_outermost_atoms_Å": -0.17, "nearest_neighbours_Å": {"Ti": [1.87], "Al": [2.0, 2.02]}, "bader_charge_e": -0.74, "largest_move_of_a_film_atom_Å": 0.17, "it_and_its_neighbours_Å": "H 0.00 0.00 -0.17; Ti -1.35 -0.73 -1.24; Al -1.02 1.71 -0.06; Al 0.86 -1.83 -0.06"}}, {"site_under_the_outermost_atoms_Å": 4.0, "sublattice": "B", "the_guest_lies": "at the side of the vacancy, whose own cost these energies include", "formation_energy_eV": {"rev-vdW-DF2": 1.96, "RPBE": 2.04, "BEEF-vdW": 2.19, "r²SCAN+rVV10": 2.11, "range": "0.23 eV, 11% of their mean size", "signs": "agree"}, "in_rev-vdW-DF2": {"move_off_the_site_Å": 1.22, "height_over_the_clean_face's_outermost_atoms_Å": -3.16, "nearest_neighbours_Å": {"Ti": [1.94, 1.95], "Al": [2.09]}, "bader_charge_e": -0.65, "largest_move_of_a_film_atom_Å": 0.17, "it_and_its_neighbours_Å": "H 0.00 0.00 -3.16; Ti -1.46 -0.99 -3.97; Ti 0.77 0.19 -1.38; Al -1.34 1.54 -2.69"}}, {"site_under_the_outermost_atoms_Å": 5.4, "sublattice": "A", "the_guest_lies": "at the side of the vacancy, whose own cost these energies include", "formation_energy_eV": {"rev-vdW-DF2": 2.1, "RPBE": 2.22, "BEEF-vdW": 2.37, "r²SCAN+rVV10": 2.32, "range": "0.27 eV, 12% of their mean size", "signs": "agree"}, "in_rev-vdW-DF2": {"move_off_the_site_Å": 1.39, "height_over_the_clean_face's_outermost_atoms_Å": -5.47, "nearest_neighbours_Å": {"Ti": [1.97, 1.98], "Al": [1.98, 2.27]}, "bader_charge_e": -0.7, "largest_move_of_a_film_atom_Å": 0.13, "it_and_its_neighbours_Å": "H 0.00 0.00 -5.47; Ti 0.69 1.24 -4.09; Ti -1.60 0.03 -6.63; Al 0.77 1.29 -6.76; Al -1.70 -0.01 -3.96"}}], "run_times": ["rev-vdW-DF2 single points on a crystal at several volumes in VASP, 2 runs (1 to 4 atoms): 364 to 546 s each on 16 vCPUs (AMD EPYC).", "RPBE single points on a crystal at several volumes in VASP, 2 runs (1 to 4 atoms): 19 to 60 s each on 16 vCPUs (AMD EPYC).", "BEEF-vdW single points on a crystal at several volumes in VASP, 2 runs (1 to 4 atoms): 347 to 553 s each on 16 vCPUs (AMD EPYC).", "r²SCAN+rVV10 single points on a crystal at several volumes in VASP, 2 runs (1 to 4 atoms): 100 to 242 s each on 16 vCPUs (AMD EPYC).", "a search with the learned potential PET-MAD, 5 runs (54 atoms): 29 to 54 s each on 16 vCPUs (AMD EPYC, Intel Xeon).", "rev-vdW-DF2 relaxation of a slab in VASP, with the learned potential PET-MAD choosing the steps, 9 runs (54 atoms): 422 to 996 s each on 16 vCPUs (AMD EPYC, Intel Xeon).", "rev-vdW-DF2 single point on a slab in VASP, with Bader's charges by critic2, 5 runs (54 atoms): 420 to 1,487 s each on 16 vCPUs (AMD EPYC, Intel Xeon).", "RPBE, BEEF-vdW and r²SCAN+rVV10 single points on a slab in VASP, 5 runs (54 atoms): 1,655 to 2,935 s each on 16 vCPUs (AMD EPYC, Intel Xeon).", "rev-vdW-DF2 test for spin in VASP, 5 runs (54 atoms): 893 to 1,062 s each on 16 vCPUs (AMD EPYC).", "rev-vdW-DF2 relaxation of a molecule, and its single points in four functionals, in VASP (2 atoms): 132 s on 16 vCPUs (AMD EPYC)."]}